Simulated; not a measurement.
{"formula": "Sm2Pd2Pb", "space_group": "P4/mbm", "property": "orbital make-up of the electronic states", "method": {"name": "r²SCAN, with Löwdin's projections of the states", "program": "our DFT code", "known_error": "In our tests on 61 crystals, our DFT code and VASP agreed within 0.05 eV on a centre and 1 point on a share nine times in ten, but another choice of orbitals often changes a share by 10 to 60% of itself, and typically moves a centre by 0.1 eV, or by 0.3 for an early metal's d and 0.7 for a metal's p."}, "notes": ["Our DFT code projects the states on free atoms' orbitals, made orthogonal by Löwdin's method, and our own script averages over energy, so counts and shares are approximate.", "A shell's centre is the mean energy of the middle 80% of its filled states, over all its element's atoms, and its marks are the means around their 10% and 90% points. Its count includes its share of the bonds, so a formally empty shell has one too.", "Energies are from the Fermi level, and states are counted down to −12 eV, or −17 for Sm 5d, Pb 6s and Pb 6p. A shell may have gaps between its marks, so its centre is a mean and needn't be a level. Weight in a distant band can pull a mark far out, and the centre too.", "Densities of states are of both spins, and are converged to about 5%, except beside narrow peaks and in dips. Those at the Fermi level are averaged over about 0.1 eV, so beside a steep edge they take in its tail.", "The rest of the states lies in shells that aren't named, such as most elements' outer s, or in no orbital, as between the atoms. Most metals' empty p shells aren't projected on, so their neighbours' counts and shares take in part of that weight.", "The d shell of Sm is wide enough to take in part of the neighbours' states, so its weight in the filled states and at the Fermi level can be too high.", "These states are calculated without spin–orbit coupling, which would split Pb 6p.", "The remaining notes are on the crystal's structure and ground state.", "Sm is calculated as trivalent, with its 4f electrons held in the core, so their moment and levels are left out. Its PAW file is pslibrary's, regenerated with an added f projector that was set by agreement with VASP.", "The ground state's values with spin–orbit coupling are our DFT code's without it, plus the changes that VASP finds in r²SCAN, since our DFT code can't add it with our PAW files that hold 4f electrons in the core."], "structure": {"cell": {"a": 7.877, "c": 3.762}, "sites": [["Sm", "4g", 0.1762, 0.6762, 0], ["Pd", "4h", 0.3761, 0.8761, 0.5], ["Pb", "2b", 0, 0, 0.5]], "relaxed_in": "r²SCAN", "starting_structure": "a measured one from the Crystallography Open Database"}, "values": {"filled_shells": {"Sm 5d": {"electrons_per_atom": 2.1, "centre_eV": -2.47, "lower_mark_eV": -5.1, "upper_mark_eV": -0.4}, "Pd 4d": {"electrons_per_atom": 9.3, "centre_eV": -3.35, "lower_mark_eV": -4.2, "upper_mark_eV": -2.3}, "Pb 6s": {"electrons_per_atom": 1.6, "centre_eV": -8.89, "lower_mark_eV": -9.6, "upper_mark_eV": -4.9}, "Pb 6p": {"electrons_per_atom": 2.8, "centre_eV": -2.39, "lower_mark_eV": -4.3, "upper_mark_eV": -0.5}}, "states_at_the_fermi_level_per_eV_per_atom": 0.53, "mean_states_per_eV_per_atom_in_ranges_from_the_fermi_level": {"−1.5 to 0 eV": 0.48, "−0.3 to 0 eV": 0.46, "0 to 0.3 eV": 0.65, "0 to 1.5 eV": 0.54}, "shares_at_the_fermi_level_percent": {"Sm 5d": 55, "Pb 6p": 17, "Pd 4d": 10, "Pb 6s": 1, "the rest": 17}, "states_at_the_fermi_level_per_eV_per_atom_of_its_element": {"Sm 5d": 0.72, "Pd 4d": 0.13, "Pb 6s": 0.032, "Pb 6p": 0.44}}, "ground_state": {"method": "r²SCAN", "program": "our DFT code", "energy_above_hull_meV_per_atom": 0, "magnetic_order_without_4f_moments": "none"}, "notes_on_the_results": {"notes": ["Within 1.5 eV of the Fermi level the density of states, per eV and atom and averaged over about 0.1 eV, is highest (0.98) at the upper end of that range. Within 1.5 eV of the Fermi level it is lowest (0.39) at +1.10 eV."]}, "run_times": {"this_property": ["Our DFT code, r²SCAN single point with density of states (10 atoms, 250 k-points, 1,458-point k-mesh for the density of states): 25 s on 16 vCPUs (AMD EPYC)."]}}